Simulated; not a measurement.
{"material": "Sr(001) on Li₂O(111) (antifluorite structure)", "family": "metal films on oxides and halides", "design": {"metal": "Sr(001)", "substrate": "Li2O(111)"}, "interface": "Sr(001) on Li₂O(111) (antifluorite structure)", "metal_structure": "fcc", "model": "A clean film on a clean face, at 0 K. It is strained to a common cell with at least six of its atoms to a layer, and never to a smaller one or a multiple of that, even where the two lattices match, so it usually meets the face at many different sites. The work of adhesion is the work to part them, or twice the metal's surface energy if that is less. The contact angle follows from it by the Young–Dupré equation.", "method": "r²SCAN+rVV10 with PAW at 450 eV, in the DFT code. The learned potential PET-MAD searched for the face's reconstruction and the film's placing, and DFT relaxed the lowest that it found, with the ceramic's lower half held and the film's outer layers rigid. There is no dipole correction. Each material's crystal and surface energy, and an insulator's band edges, were calculated once beforehand, and aren't among this design's timed runs.", "check_against_measurements": {"summary": "The work of adhesion was compared with published wetting, mostly read at second hand (Harding 1970, Ogino 1973, Li 1992, Gladkikh 2015, and others). Nearly all is of liquid drops, whose works were divided by 0.78, the median ratio of the liquids' measured tensions to the calculated surface energies. On 46 pairs, changes were 0.73 J/m² off, against 0.84 for predicting none, but changes of substrate alone were no better than predicting none, and Fe, Co and Ni on silica came out about 1 J/m² too low. So the least change is supported only for a change of metal. A single contact angle, fitted to all pairs, does better, at 0.60. Pairs that reacted in the laboratory were left out, though some are allowed here, such as Ti on MgO. The angle was not scored, and the height and the barrier are unchecked. Three pairs that were found later, on Y₂O₃ and BaTiO₃, were missed by 0.4 to 0.6 J/m², and leave those figures nearly as they are. Only 16 of the listed crystals were compared, so the rest are unchecked, as are films of Sb, Bi and compounds.", "properties": {"work of adhesion": {"bar": "missed, with an error in a change of 0.73 J/m² where at most 0.45 was allowed, and 73% of signs right where 80% were needed", "least_change_taken_as_resolved": "0.8 J/m²"}}, "failed": {"a work of adhesion's change between two substrates": "an error in a change of 0.68 J/m², against a bar of 0.45 and 0.60 for predicting no change"}}, "work_of_adhesion_J_per_m2": 0.26, "work_to_part_J_per_m2": 0.26, "work_to_part_before_sides_relax_J_per_m2": 0.41, "work_to_part_by_PET_MAD_J_per_m2": 0.2, "given_back_as_sides_relax_J_per_m2": {"film": 0.02, "ceramic": 0.13}, "contact_angle_degrees": 113, "metal_surface_energy_J_per_m2": 0.42, "ceramic_surface_energy_mean_of_both_faces_J_per_m2": 0.76, "first_layer_above_highest_ceramic_atom_angstrom": 2.77, "first_layer_to_nearest_ceramic_atom": {"Sr–Li": {"least_angstrom": 3.02, "mean_angstrom": 3.31, "film_atoms": 6, "film_atoms_near_the_least": 3, "near_means_within_angstrom": 0.35}, "Sr–O": {"least_angstrom": 2.53, "mean_angstrom": 3.68, "film_atoms": 6, "film_atoms_near_the_least": 1, "near_means_within_angstrom": 0.35}}, "in_the_top_angstrom_of_a_cell_of_the_bare_face": "1 Li and 1 O", "area_angstrom2": 108.1, "film_principal_strains": [0.0242, -0.0435], "angle_as_laid_between_film_shortest_in_plane_bond_and_face_shortest_repeat_degrees": 0.0, "k_mesh": [3, 2, 1], "electron_barrier_with_HSE06_edges_eV": 3.19, "ceramic_HSE06_gap_on_its_mesh_eV": 6.67, "barrier_range_over_the_middle_atoms_eV": 0.55, "barrier_definition": "The bulk's HSE06 conduction edge, lined up on the electrostatic potential at the slab's middle atoms, less the slab's r²SCAN+rVV10 Fermi level. The range is the span of those atoms' line-ups. That span is between single sites of a thin, relaxed slab, and isn't the mean's error. In 173 test designs the innermost atoms alone moved the mean by at most about 0.25 eV.", "bulk_HSE06_and_r2SCAN_edges_seconds_on_16_CPUs": 6, "structure_relaxed_by_PET_MAD": {"cell_angstrom": [[-4.839, 8.381, 0.0], [-8.064, -8.381, 0.0], [0.0, 0.0, 32.311]], "elements": ["Li", "Li", "Li", "Li", "Li", "Li", "Li", "Li", "Li", "Li", "Li", "Li", "O", "O", "O", "O", "O", "O", "O", "O", "O", "O", "O", "O", "Li", "Li", "Li", "Li", "Li", "Li", "Li", "Li", "Li", "Li", "Li", "Li", "Li", "Li", "Li", "Li", "Li", "Li", "Li", "Li", "Li", "Li", "Li", "Li", "O", "O", "O", "O", "O", "O", "O", "O", "O", "O", "O", "O", "Li", "Li", "Li", "Li", "Li", "Li", "Li", "Li", "Li", "Li", "Li", "Li", "Li", "Li", "Li", "Li", "Li", "Li", "Li", "Li", "Li", "Li", "Li", "Li", "O", "O", "O", "O", "O", "O", "O", "O", "O", "O", "O", "O", "Li", "Li", "Li", "Li", "Li", "Li", "Li", "Li", "Li", "Li", "Li", "Li", "Li", "Li", "Li", "Li", "Li", "Li", "Li", "Li", "Li", "Li", "Li", "Li", "O", "O", "O", "O", "O", "O", "O", "O", "O", "O", "O", "O", "Li", "Li", "Li", "Li", "Li", "Li", "Li", "Li", "Li", "Li", "Li", "Li", "Sr", "Sr", "Sr", "Sr", "Sr", "Sr", "Sr", "Sr", "Sr", "Sr", "Sr", "Sr", "Sr", "Sr", "Sr", "Sr", "Sr", "Sr", "Sr", "Sr", "Sr", "Sr", "Sr", "Sr"], "positions_angstrom": [[-6.456, 1.859, 5.5], [-4.844, 4.652, 5.5], [-11.295, -0.935, 5.5], [-4.844, -0.935, 5.5], [-3.231, 1.859, 5.5], [-9.682, -3.728, 5.5], [-8.069, -0.935, 5.5], [-8.069, 4.652, 5.5], [-1.618, -0.935, 5.5], [-8.069, -6.522, 5.5], [-6.456, -3.728, 5.5], [-9.682, 1.859, 5.5], [-8.068, 0.928, 6.133], [-6.455, 3.721, 6.133], [-4.842, 6.515, 6.133], [-6.455, -1.866, 6.133], [-4.842, 0.928, 6.133], [-3.229, 3.721, 6.133], [-9.681, -1.866, 6.133], [-4.842, -4.659, 6.133], [-3.229, -1.866, 6.133], [-1.616, 0.928, 6.133], [-8.068, -4.659, 6.133], [-11.294, 0.928, 6.133], [-9.682, -0.002, 6.797], [-8.069, 2.791, 6.797], [-6.456, 5.585, 6.797], [-8.069, -2.796, 6.797], [-6.456, -0.002, 6.797], [-4.843, 2.791, 6.797], [-3.23, 5.585, 6.797], [-6.456, -5.589, 6.797], [-4.843, -2.796, 6.797], [-3.23, -0.002, 6.797], [-1.618, 2.791, 6.797], [-0.005, -0.002, 6.797], [-8.065, 0.929, 8.118], [-6.452, 3.723, 8.118], [-4.839, 6.516, 8.118], [-6.452, -1.864, 8.118], [-4.839, 0.929, 8.118], [-3.226, 3.723, 8.118], [-9.677, -1.864, 8.118], [-4.839, -4.658, 8.118], [-3.226, -1.864, 8.118], [-1.613, 0.929, 8.118], [-8.065, -4.658, 8.118], [-11.29, 0.929, 8.118], [-9.675, 0.0, 8.782], [-8.062, 2.794, 8.782], [-6.45, 5.588, 8.782], [-8.062, -2.793, 8.782], [-6.45, 0.0, 8.782], [-4.837, 2.794, 8.782], [-11.288, -2.793, 8.782], [-6.45, -5.587, 8.782], [-4.837, -2.793, 8.782], [-3.224, 0.0, 8.782], [-9.675, -5.587, 8.782], [-12.901, 0.0, 8.782], [-6.451, 1.862, 9.442], [-4.839, 4.656, 9.442], [-11.29, -0.931, 9.442], [-4.839, -0.931, 9.442], [-3.226, 1.862, 9.442], [-9.677, -3.725, 9.442], [-8.064, -0.931, 9.442], [-8.064, 4.656, 9.442], [-1.613, -0.931, 9.442], [-8.064, -6.518, 9.442], [-6.452, -3.725, 9.442], [-9.677, 1.862, 9.442], [-9.677, 0.007, 10.747], [-8.065, 2.795, 10.743], [-6.461, 5.582, 10.746], [-8.056, -2.795, 10.74], [-6.483, -0.012, 10.742], [-4.839, 2.83, 10.732], [-3.223, 5.578, 10.736], [-6.45, -5.592, 10.743], [-4.838, -2.798, 10.742], [-3.191, -0.012, 10.743], [-1.613, 2.788, 10.744], [-0.0, 0.011, 10.745], [-6.435, 1.847, 11.477], [-4.838, 4.655, 11.422], [-11.288, -0.933, 11.438], [-4.835, -0.898, 11.468], [-3.238, 1.846, 11.475], [-9.676, -3.734, 11.427], [-8.063, -0.922, 11.436], [-8.065, 4.655, 11.436], [-1.612, -0.929, 11.447], [-8.066, -6.519, 11.451], [-6.445, -3.728, 11.435], [-9.669, 1.866, 11.455], [-8.069, 0.96, 12.083], [-6.443, 3.699, 12.074], [-4.837, 6.522, 12.03], [-6.432, -1.856, 12.074], [-4.836, 0.948, 11.885], [-3.231, 3.701, 12.069], [-9.671, -1.87, 12.041], [-4.828, -4.667, 12.056], [-3.249, -1.851, 12.079], [-1.605, 0.944, 12.096], [-8.075, -4.67, 12.048], [-11.29, 0.938, 12.079], [-6.444, 1.826, 13.532], [-4.836, 4.692, 13.348], [-11.286, -0.953, 13.367], [-4.847, -0.816, 13.496], [-3.224, 1.839, 13.516], [-9.696, -3.743, 13.357], [-8.066, -0.897, 13.355], [-8.037, 4.638, 13.361], [-1.601, -0.943, 13.378], [-8.047, -6.507, 13.446], [-6.46, -3.79, 13.35], [-9.694, 1.874, 13.451], [-8.085, 0.926, 14.159], [-6.445, 3.736, 14.046], [-4.836, 6.492, 14.081], [-6.454, -1.847, 14.027], [-4.829, 0.957, 14.672], [-3.229, 3.733, 14.043], [-9.66, -1.885, 14.058], [-4.83, -4.635, 14.093], [-3.237, -1.864, 14.079], [-1.587, 0.921, 14.142], [-8.068, -4.644, 14.081], [-11.287, 0.921, 14.099], [-9.713, -0.06, 14.676], [-8.046, 2.854, 14.734], [-6.484, 5.575, 14.666], [-8.036, -2.787, 14.493], [-6.615, -0.138, 14.902], [-4.835, 2.978, 14.707], [-11.258, -2.807, 14.671], [-6.45, -5.543, 14.82], [-4.868, -2.779, 14.45], [-3.062, -0.108, 14.866], [-9.692, -5.527, 14.737], [-8.025, -8.439, 14.671], [-13.008, -2.913, 17.725], [-17.682, 1.204, 17.148], [-17.31, -2.956, 17.487], [-17.102, -7.13, 17.688], [-21.6, -2.93, 17.563], [-13.411, 1.262, 17.69], [-11.024, -0.838, 20.698], [-15.617, 3.333, 20.635], [-15.361, -0.857, 20.658], [-15.063, -5.038, 20.651], [-19.606, -0.827, 20.607], [-19.359, -5.011, 20.671], [-13.049, -2.932, 23.778], [-17.619, 1.258, 23.778], [-17.35, -2.932, 23.778], [-17.081, -7.122, 23.778], [-21.651, -2.932, 23.778], [-13.318, 1.258, 23.778], [-11.033, -0.837, 26.811], [-15.603, 3.354, 26.811], [-15.334, -0.837, 26.811], [-15.065, -5.027, 26.811], [-19.635, -0.837, 26.811], [-19.366, -5.027, 26.811]]}, "structure_relaxed_by_DFT": {"cell_angstrom": [[-4.839, 8.381, 0.0], [-8.064, -8.381, 0.0], [0.0, 0.0, 32.311]], "elements": ["Li", "Li", "Li", "Li", "Li", "Li", "Li", "Li", "Li", "Li", "Li", "Li", "O", "O", "O", "O", "O", "O", "O", "O", "O", "O", "O", "O", "Li", "Li", "Li", "Li", "Li", "Li", "Li", "Li", "Li", "Li", "Li", "Li", "Li", "Li", "Li", "Li", "Li", "Li", "Li", "Li", "Li", "Li", "Li", "Li", "O", "O", "O", "O", "O", "O", "O", "O", "O", "O", "O", "O", "Li", "Li", "Li", "Li", "Li", "Li", "Li", "Li", "Li", "Li", "Li", "Li", "Li", "Li", "Li", "Li", "Li", "Li", "Li", "Li", "Li", "Li", "Li", "Li", "O", "O", "O", "O", "O", "O", "O", "O", "O", "O", "O", "O", "Li", "Li", "Li", "Li", "Li", "Li", "Li", "Li", "Li", "Li", "Li", "Li", "Li", "Li", "Li", "Li", "Li", "Li", "Li", "Li", "Li", "Li", "Li", "Li", "O", "O", "O", "O", "O", "O", "O", "O", "O", "O", "O", "O", "Li", "Li", "Li", "Li", "Li", "Li", "Li", "Li", "Li", "Li", "Li", "Li", "Sr", "Sr", "Sr", "Sr", "Sr", "Sr", "Sr", "Sr", "Sr", "Sr", "Sr", "Sr", "Sr", "Sr", "Sr", "Sr", "Sr", "Sr", "Sr", "Sr", "Sr", "Sr", "Sr", "Sr"], "positions_angstrom": [[-6.456, 1.859, 5.5], [-4.844, 4.652, 5.5], [-11.295, -0.935, 5.5], [-4.844, -0.935, 5.5], [-3.231, 1.859, 5.5], [-9.682, -3.728, 5.5], [-8.069, -0.935, 5.5], [-8.069, 4.652, 5.5], [-1.618, -0.935, 5.5], [-8.069, -6.522, 5.5], [-6.456, -3.728, 5.5], [-9.682, 1.859, 5.5], [-8.068, 0.928, 6.133], [-6.455, 3.721, 6.133], [-4.842, 6.515, 6.133], [-6.455, -1.866, 6.133], [-4.842, 0.928, 6.133], [-3.229, 3.721, 6.133], [-9.681, -1.866, 6.133], [-4.842, -4.659, 6.133], [-3.229, -1.866, 6.133], [-1.616, 0.928, 6.133], [-8.068, -4.659, 6.133], [-11.294, 0.928, 6.133], [-9.682, -0.002, 6.797], [-8.069, 2.791, 6.797], [-6.456, 5.585, 6.797], [-8.069, -2.796, 6.797], [-6.456, -0.002, 6.797], [-4.843, 2.791, 6.797], [-3.23, 5.585, 6.797], [-6.456, -5.589, 6.797], [-4.843, -2.796, 6.797], [-3.23, -0.002, 6.797], [-1.618, 2.791, 6.797], [-0.005, -0.002, 6.797], [-8.065, 0.929, 8.118], [-6.452, 3.723, 8.118], [-4.839, 6.516, 8.118], [-6.452, -1.864, 8.118], [-4.839, 0.929, 8.118], [-3.226, 3.723, 8.118], [-9.677, -1.864, 8.118], [-4.839, -4.658, 8.118], [-3.226, -1.864, 8.118], [-1.613, 0.929, 8.118], [-8.065, -4.658, 8.118], [-11.29, 0.929, 8.118], [-9.675, 0.0, 8.782], [-8.062, 2.794, 8.782], [-6.45, 5.588, 8.782], [-8.062, -2.793, 8.782], [-6.45, 0.0, 8.782], [-4.837, 2.794, 8.782], [-11.288, -2.793, 8.782], [-6.45, -5.587, 8.782], [-4.837, -2.793, 8.782], [-3.224, 0.0, 8.782], [-9.675, -5.587, 8.782], [-12.901, 0.0, 8.782], [-6.451, 1.862, 9.442], [-4.839, 4.656, 9.442], [-11.29, -0.931, 9.442], [-4.839, -0.931, 9.442], [-3.226, 1.862, 9.442], [-9.677, -3.725, 9.442], [-8.064, -0.931, 9.442], [-8.064, 4.656, 9.442], [-1.613, -0.931, 9.442], [-8.064, -6.518, 9.442], [-6.452, -3.725, 9.442], [-9.677, 1.862, 9.442], [-9.674, 0.009, 10.758], [-8.065, 2.794, 10.755], [-6.462, 5.581, 10.759], [-8.055, -2.795, 10.752], [-6.479, -0.007, 10.755], [-4.838, 2.823, 10.746], [-3.224, 5.576, 10.748], [-6.449, -5.59, 10.754], [-4.837, -2.798, 10.754], [-3.196, -0.007, 10.756], [-1.612, 2.789, 10.755], [-0.001, 0.013, 10.757], [-6.434, 1.846, 11.456], [-4.839, 4.655, 11.399], [-11.29, -0.932, 11.411], [-4.836, -0.894, 11.444], [-3.242, 1.844, 11.454], [-9.677, -3.735, 11.402], [-8.064, -0.92, 11.412], [-8.066, 4.655, 11.409], [-1.612, -0.926, 11.423], [-8.068, -6.518, 11.426], [-6.446, -3.727, 11.408], [-9.669, 1.864, 11.428], [-8.065, 0.961, 12.104], [-6.445, 3.695, 12.083], [-4.837, 6.524, 12.039], [-6.428, -1.851, 12.078], [-4.838, 0.946, 11.935], [-3.228, 3.695, 12.08], [-9.673, -1.87, 12.046], [-4.832, -4.669, 12.066], [-3.251, -1.846, 12.086], [-1.609, 0.95, 12.11], [-8.071, -4.67, 12.058], [-11.288, 0.941, 12.087], [-6.44, 1.823, 13.557], [-4.835, 4.699, 13.343], [-11.286, -0.952, 13.361], [-4.842, -0.838, 13.512], [-3.234, 1.827, 13.543], [-9.687, -3.735, 13.356], [-8.073, -0.913, 13.356], [-8.051, 4.648, 13.356], [-1.597, -0.942, 13.376], [-8.048, -6.506, 13.446], [-6.456, -3.765, 13.354], [-9.69, 1.874, 13.454], [-8.087, 0.925, 14.135], [-6.442, 3.742, 14.014], [-4.836, 6.498, 14.044], [-6.456, -1.854, 13.998], [-4.829, 0.962, 14.611], [-3.233, 3.738, 14.011], [-9.662, -1.882, 14.01], [-4.831, -4.637, 14.042], [-3.236, -1.863, 14.038], [-1.586, 0.92, 14.117], [-8.07, -4.642, 14.043], [-11.289, 0.923, 14.059], [-9.725, -0.066, 14.686], [-8.047, 2.876, 14.752], [-6.49, 5.581, 14.678], [-8.036, -2.788, 14.558], [-6.624, -0.15, 14.896], [-4.835, 2.994, 14.709], [-11.251, -2.798, 14.682], [-6.449, -5.535, 14.811], [-4.867, -2.79, 14.547], [-3.045, -0.133, 14.875], [-9.693, -5.517, 14.745], [-8.017, -8.437, 14.678], [-12.998, -2.902, 17.79], [-17.692, 1.19, 17.13], [-17.296, -2.964, 17.774], [-17.119, -7.142, 17.753], [-21.615, -2.934, 17.77], [-13.395, 1.262, 17.765], [-11.026, -0.839, 20.758], [-15.652, 3.308, 20.68], [-15.353, -0.842, 20.71], [-15.059, -5.042, 20.698], [-19.586, -0.796, 20.669], [-19.372, -5.018, 20.739], [-13.052, -2.931, 23.784], [-17.622, 1.259, 23.784], [-17.353, -2.931, 23.784], [-17.084, -7.122, 23.784], [-21.654, -2.931, 23.784], [-13.321, 1.259, 23.784], [-11.036, -0.836, 26.817], [-15.606, 3.354, 26.817], [-15.337, -0.836, 26.817], [-15.068, -5.026, 26.817], [-19.638, -0.836, 26.817], [-19.369, -5.026, 26.817]]}, "notes_on_the_results": {"warnings": ["The ceramic's top, from which the height is taken, is at its highest Li, and 0.20 Å above the bare face's. Of the atoms in its outer 1 Å, 3 of 12 Li have risen by 0.12 to 0.20 Å, 1 of 12 O has risen by 0.54 Å and 2 of 12 Li have sunk by 0.13 to 0.14 Å. The rest have kept their heights within 0.1 Å."]}, "run_times": ["search of a film's placings with PET-MAD (168 atoms): 321 s on 16 vCPUs (AMD EPYC).", "r²SCAN+rVV10 relaxation of a slab, 5 runs (24 to 168 atoms): 17 to 235 s each on 16 vCPUs (AMD EPYC).", "r²SCAN+rVV10 levels of a slab (168 atoms): 143 s on 16 vCPUs (Intel Xeon)."]}